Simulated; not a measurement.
{"formula": "C16H16CdN6O8", "space_group": "P-1", "property": "one free layer's structure and bands, and the energy to peel it off the crystal", "method": {"name": "r²SCAN+rVV10, with HSE06 for the gap that is marked so", "program": "dft", "known_error": "In our tests its exfoliation energies lay within the wide scatter of measurements for three crystals and 35% under the one measurement for a fourth, the gaps of 11 monolayers were on average a fifth narrower than tunnelling spectra give on a substrate (which itself narrows them), and the ionisation energies of three dichalcogenides were within 0.15 eV of the usual values on a substrate, so that with the narrow gaps their affinities came out 0.4 to 0.6 eV too large, while wide-gap BN's ionisation energy was 1.5 eV too small. Those tests were all without HSE06."}, "notes": ["Here k is in the reciprocal vectors of the layer's cell.", "The layer's values leave out spin–orbit coupling.", "The shortest contact between the crystal's layers is O–H.", "The layer was relaxed with about 14 Å of vacuum between its images, keeping its symmetry, and wasn't tested for distortions or unstable vibrations.", "The space group and the ground state are the bulk crystal's, as are the sizes of the errors in the later notes, though their warnings about the method hold for the layer too.", "The remaining notes are on the crystal's structure and ground state.", "The gap in r²SCAN+rVV10 is typically 20 to 30% too narrow, by our tests."], "caution": "Some of these results are doubtful; see the notes after them.", "structure": {"free_layer": {"layer_group_in_its_standard_setting": "p-1", "cell": {"a": 7.338, "b": 10.55, "gamma": 97.76}, "columns": ["element", "x", "y", "height_Å"], "atoms": [["Cd", 0.0, 0.0, 0.0], ["C", 0.5577, 0.1614, -1.626], ["C", 0.3807, 0.1013, -1.416], ["C", 0.1117, 0.44, -0.933], ["C", 0.6101, 0.8385, -0.805], ["C", 0.8527, 0.2715, -0.793], ["C", 0.4337, 0.7731, -0.672], ["C", 0.6533, 0.2248, -0.565], ["C", 0.8088, 0.4972, -0.355], ["C", 0.1912, 0.5028, 0.355], ["C", 0.3467, 0.7752, 0.565], ["C", 0.5663, 0.2269, 0.672], ["C", 0.1473, 0.7285, 0.793], ["C", 0.3899, 0.1615, 0.805], ["C", 0.8883, 0.56, 0.933], ["C", 0.6193, 0.8988, 1.416], ["C", 0.4423, 0.8386, 1.626], ["O", 0.2117, 0.84, -3.287], ["O", 0.0159, 0.9358, -2.177], ["O", 0.0259, 0.7319, -1.882], ["O", 0.9525, 0.1896, -1.094], ["O", 0.0475, 0.8104, 1.094], ["O", 0.9741, 0.2681, 1.882], ["O", 0.9841, 0.0642, 2.177], ["O", 0.7883, 0.16, 3.287], ["N", 0.0863, 0.8338, -2.464], ["N", 0.9156, 0.3964, -0.753], ["N", 0.2995, 0.0992, -0.213], ["N", 0.7005, 0.9008, 0.213], ["N", 0.0844, 0.6036, 0.753], ["N", 0.9137, 0.1662, 2.464], ["H", 0.622, 0.1563, -2.595], ["H", 0.3009, 0.0514, -2.216], ["H", 0.6827, 0.8427, -1.752], ["H", 0.1269, 0.5094, -1.751], ["H", 0.3637, 0.7275, -1.535], ["H", 0.1792, 0.3575, -1.184], ["H", 0.8167, 0.5685, -1.152], ["H", 0.666, 0.4566, -0.204], ["H", 0.334, 0.5434, 0.204], ["H", 0.1833, 0.4315, 1.152], ["H", 0.8208, 0.6425, 1.184], ["H", 0.6363, 0.2725, 1.535], ["H", 0.8731, 0.4906, 1.751], ["H", 0.3173, 0.1573, 1.752], ["H", 0.6991, 0.9486, 2.216], ["H", 0.378, 0.8437, 2.595]], "relaxed_in": "r²SCAN+rVV10"}, "bulk_crystal": {"cell": {"a": 7.107, "b": 7.577, "c": 8.949, "alpha": 80.71, "beta": 80.33, "gamma": 64.88}, "sites": [["Cd", "1a", 0, 0, 0], ["C", "2i", 0.0873, 0.6775, 0.7682], ["C", "2i", 0.1607, 0.4947, 0.7148], ["C", "2i", 0.2473, 0.5431, 0.9877], ["C", "2i", 0.281, 0.3303, 0.8052], ["C", "2i", 0.3243, 0.3564, 0.9441], ["C", "2i", 0.3537, 0.1215, 0.7753], ["C", "2i", 0.4598, 0.8347, 0.4795], ["C", "2i", 0.4625, 0.1524, 0.3756], ["O", "2i", 0.0204, 0.1733, 0.6005], ["O", "2i", 0.1983, 0.8523, 0.2036], ["O", "2i", 0.2729, 0.5787, 0.349], ["O", "2i", 0.3076, 0.0112, 0.8806], ["N", "2i", 0.1282, 0.7018, 0.9023], ["N", "2i", 0.1487, 0.7508, 0.3195], ["N", "2i", 0.4712, 0.0529, 0.648], ["H", "2i", 0.0069, 0.1903, 0.2983], ["H", "2i", 0.1215, 0.4843, 0.6057], ["H", "2i", 0.2818, 0.5677, 0.0938], ["H", "2i", 0.2889, 0.8986, 0.4939], ["H", "2i", 0.2918, 0.2234, 0.3859], ["H", "2i", 0.4195, 0.2319, 0.0163], ["H", "2i", 0.4742, 0.7762, 0.7218], ["H", "2i", 0.483, 0.3173, 0.5425]], "relaxed_in": "r²SCAN+rVV10", "starting_structure": "a measured one from the Crystallography Open Database"}}, "values": {"exfoliation_energy_meV_per_Å2": null, "layer_band_gap_eV": null, "layer_spacing_in_the_crystal_Å": 5.47, "shortest_contact_between_layers_Å": 2.24}, "ground_state": {"method": "r²SCAN+rVV10", "program": "dft", "energy_above_hull_meV_per_atom": 371, "magnetic_order": "none"}, "notes_on_the_results": {"notes": ["The state of the free layer is in doubt, since its cell was still changing at our limit on its steps. So the relaxed layer's figures are unreliable, and none is given as a value. Its structure is given as its runs left it.", "The layer changes its shape when it's freed, with atoms moving by up to 0.5 Å.", "The layer's gap comes out indirect, with its valence top at k = (0.5, 0) and its conduction bottom at k = (0.5, −0.5), but by under 0.1 eV, too little for the method to settle.", "In HSE06, by the DFT code, at the same positions and without spin–orbit coupling, the layer's gap is 4.22 eV, direct or nearly so. The crystal's gap in HSE06 is 4.29 eV."]}, "run_times": {"this_property": ["r²SCAN+rVV10 single point, 9 runs (47 atoms): from 11 s (45 k-points) to 21 s (9 k-points, cell with vacuum) on 16 vCPUs (AMD EPYC), summing to 2.0 min.", "r²SCAN+rVV10 relaxation in a fixed cell, 13 runs (47 atoms): from 20 s (9 k-points, cell with vacuum, 6 steps) to 1.7 min (9 k-points, cell with vacuum, 10 steps) on 16 vCPUs (AMD EPYC), summing to 9.0 min.", "r²SCAN+rVV10 single point with band energies, 2 runs (47 atoms, 9 k-points, cell with vacuum): 32 s (bands at 28 k-points) and 96 s (bands at 42 k-points) on 16 vCPUs (AMD EPYC).", "HSE06 single point with band energies (47 atoms, 4 k-points, bands at 2 k-points, cell with vacuum): 47 s on 32 vCPUs (AMD EPYC).", "HSE06 single point with band energies (47 atoms, 18 k-points, bands at 2 k-points): 29 s on 16 vCPUs (AMD EPYC).", "Together these used 4.1 vCPU-hours."]}}